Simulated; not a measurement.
{"formula": "Pd6AlSe2", "space_group": "I4mm", "property": "electric field gradients and quadrupole couplings", "method": {"name": "r²SCAN", "program": "dft", "known_error": "In our tests on 74 crystals, 83 quadrupole couplings of various elements lay typically 10% from the measured ones, and within 25% four times in five, though small ones can be far off."}, "notes": ["The gradients are for atoms at rest. Vzz is the tensor's principal value of largest size. A coupling is the size of eQVzz/h, for the isotope's tabulated quadrupole moment Q (Stone, IAEA, INDC(NDS)-0833, 2021). A site's number counts its element's sites in the structure's order."], "caution": "Some of these results are doubtful; see the notes after them.", "structure": {"cell": {"a": 3.925, "c": 19.82}, "sites": [["Pd", "2a", 0, 0, 0], ["Pd", "2a", 0, 0, 0.2945], ["Pd", "4b", 0, 0.5, 0.0952], ["Pd", "4b", 0, 0.5, 0.4047], ["Al", "2a", 0, 0, 0.4981], ["Se", "2a", 0, 0, 0.1722], ["Se", "2a", 0, 0, 0.8176]], "relaxed_in": "r²SCAN", "starting_structure": "a calculated one, made by putting other elements into a structure from the Materials Project or the Crystallography Open Database and relaxing it with the learned potential PET-OMat"}, "values": {"sites": {"Pd1": {"Vzz_1e21_V_per_m2": null}, "Pd2": {"Vzz_1e21_V_per_m2": null}, "Pd3": {"Vzz_1e21_V_per_m2": null}, "Pd4": {"Vzz_1e21_V_per_m2": null}, "Al": {"Vzz_1e21_V_per_m2": -0.39, "asymmetry": 0.0, "Vzz_axis": "along c", "isotope": "27Al", "quadrupole_coupling_size_MHz": 1.37, "highest_NQR_line_MHz": 0.41}, "Se1": {"Vzz_1e21_V_per_m2": -1.25, "asymmetry": 0.0}, "Se2": {"Vzz_1e21_V_per_m2": -9.66, "asymmetry": 0.0}}}, "ground_state": {"method": "r²SCAN", "program": "dft", "energy_above_hull_meV_per_atom": 28, "magnetic_order": "none"}, "notes_on_the_results": {"notes": ["In 10²¹ V/m², Vzz comes out as −3.67 (asymmetry 0.00) at Pd1, −6.97 (asymmetry 0.00) at Pd2, +4.04 (asymmetry 0.13) at Pd3 and +4.08 (asymmetry 0.36) at Pd4. That isn't given as a value, since it's what is left of large parts that cancel, on which our codes have disagreed.", "By Löwdin's projections, Al's p orbital along the axis of Vzz holds 0.74 electrons, and the two across it 0.68 each on average. These counts move charge from anions to cations, so they compare only between sites with like neighbours, and to about 0.03 electron. In our tests an imbalance of under 0.2 electron followed the gradient poorly.", "At Se1 and Se2, a coarser mesh of k-points may change the gradient by up to a quarter, or by 0.04 × 10²¹ V/m² where it is small."]}, "run_times": {"this_property": ["r²SCAN single point with electric field gradients, 2 runs (9 atoms): 14 s (1,600 k-points) and 21 s (2,700 k-points) on 16 vCPUs (AMD EPYC).", "r²SCAN single point (9 atoms, 675 k-points): 46 s on 4 vCPUs (AMD EPYC).", "Together these used 12 vCPU-minutes."]}}